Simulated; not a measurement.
{"formula": "YAu5", "space_group": "F-43m", "property": "Mössbauer parameters", "of": {"nucleus": "197Au"}, "method": {"name": "r²SCAN", "program": "dft", "known_error": "Those of linear gold(I) were 11 to 38% too small, and those of square-planar gold(III) up to 1.9 mm/s off, most of all where the measured one is near zero."}, "notes": ["Spin–orbit coupling is left out, which can move the gradients at and beside Au. In our tests it moved some heavy elements' by next to nothing, and Bi's in Bi₂Se₃ by over half."], "values": {"sites": {"Au1": {"isomer_shift_mm_per_s": null, "quadrupole_splitting_mm_per_s": 0}, "Au2": {"isomer_shift_mm_per_s": null, "quadrupole_splitting_mm_per_s": -2.67, "Vzz_1e21_V_per_m2": -25.2, "asymmetry": 0, "Vzz_axis": "along ⟨111⟩"}}}, "structure": {"cell": {"a": 7.757}, "sites": [["Y", "4a", 0, 0, 0], ["Au", "4c", 0.25, 0.25, 0.25], ["Au", "16e", 0.6247, 0.6247, 0.6247]], "relaxed_in": "r²SCAN", "starting_structure": "a guess, made by putting other elements into a known structure and scaling its cell"}, "ground_state": {"method": "r²SCAN", "program": "dft", "energy_above_hull_meV_per_atom": 50, "magnetic_order": "none"}, "notes_on_the_results": {"notes": ["The parameters are for atoms at rest. Velocities are for the γ ray of 77.3 keV. The splitting has the sign of eQVzz, for the ground level's tabulated quadrupole moment Q of +547 mb (Stone, IAEA, INDC(NDS)-0833, 2021). A site's number counts its element's sites in the structure's order.", "At Au1 the isomer shift comes out as +0.68 mm/s.", "At Au2 the isomer shift comes out as +1.63 mm/s.", "By Löwdin's projections in the DFT code, Au1's d orbitals hold 9.77 electrons; Au2's d orbitals hold 9.69 electrons, and dxy + dx²−y² − (dxz + dyz)/2 − dz² is +0.02, with z along the axis of Vzz. These counts move charge from anions to cations, so they compare only between sites with like neighbours, and to about 0.03 electron. A positive imbalance makes Vzz more positive, but uneven p orbitals, which aren't counted, often outweigh it.", "The isomer shift is against a source in Pt, from the density at the nucleus by a straight line that is fitted to the measured shifts of 12 sites. It misses those by nearly a fifth of their range, so the shift isn't given as a value."]}, "run_times": {"this_property": ["r²SCAN single point with electric field gradients (6 atoms, 15×15×15 k-mesh): 23 s on 4 vCPUs (Intel Xeon).", "r²SCAN single point with electric field gradients on a coarser k-mesh as a check (6 atoms, 12×12×12 k-mesh): 11 s on 4 vCPUs (Intel Xeon).", "r²SCAN single point (6 atoms, 9×9×9 k-mesh): 10 s on 4 vCPUs (AMD EPYC).", "Together these used 2.9 vCPU-minutes."]}}